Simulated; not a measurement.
{"formula": "La4Al2O9", "space_group": "P2_1/c", "property": "point defect", "of": {"defect": "Zr on La's site", "site": ["La", "4e", 0.4721, 0.5811, 0.188]}, "method": {"name": "DD-RSH-CAM supercell at one k-point, with the atoms held where r²SCAN left them after a search in PBEsol, and corrected for its size", "program": "VASP 6.6.1, with our DFT code for the band gap and the permittivities, and pydefect 0.10.1 for the correction", "known_error": "Seventeen donors' levels were 0.19 eV from measured ones on average, but the six deeper than 0.1 eV were 0.4 off and the worst 1.7."}, "notes": ["VASP then ran DD-RSH-CAM on three of the defect's structures and on the perfect cell, with the atoms held. Those are the states that were stable in r²SCAN or might become so, with any other spin that lay lowest in PBEsol but that neither of the two could hold, and the hybrid hasn't tested any other charge. The valence-band top is the perfect cell's highest level, moved by r²SCAN's step from its k-point to the true top, and the gap of 7.2 eV is DD-RSH-CAM's by our DFT code. DD-RSH-CAM's share of exact exchange falls from 100% at short range to 28% at long range, which is the inverse of the crystal's electronic permittivity, and is half way between at 0.4 Å.", "Each charge's spin was chosen at a k-point that splits degenerate levels, and in PBEsol unless another came close there, so a higher one may be the true one. Only the nearest neighbours are listed, so longer bonds may be left out.", "In our tests on nine oxides of Zn, Cd or main-group metals, DD-RSH-CAM's gap was always wider than the measured one, by 0.7 eV on average. So this gap may be too wide, and levels may lie nearer one edge or both than is given.", "The remaining notes are on the crystal's structure and ground state.", "The gap in r²SCAN is typically 20 to 30% too narrow, by our tests."], "values": {"host_band_gap_eV": 7.2, "stable_charges": [1, 0, -1], "transition_levels": [{"charges": "+1/0", "above_valence_band_eV": 6.1, "below_conduction_band_eV": 1.1}, {"charges": "0/-1", "above_valence_band_eV": 6.62, "below_conduction_band_eV": 0.59}]}, "structure": {"cell": {"a": 7.946, "b": 11.087, "c": 11.449, "beta": 109.82}, "sites": [["La", "4e", 0.0246, 0.0943, 0.2922], ["La", "4e", 0.1667, 0.6256, 0.5737], ["La", "4e", 0.3369, 0.1262, 0.9173], ["La", "4e", 0.4721, 0.5811, 0.188], ["Al", "4e", 0.1503, 0.1937, 0.6229], ["Al", "4e", 0.2721, 0.6957, 0.8689], ["O", "4e", 0.0633, 0.7392, 0.8778], ["O", "4e", 0.0703, 0.0079, 0.8981], ["O", "4e", 0.1374, 0.2284, 0.4708], ["O", "4e", 0.2029, 0.0445, 0.6748], ["O", "4e", 0.2694, 0.7172, 0.2388], ["O", "4e", 0.281, 0.2156, 0.2471], ["O", "4e", 0.279, 0.5443, 0.8268], ["O", "4e", 0.4146, 0.7336, 0.0172], ["O", "4e", 0.4252, 0, 0.1064]], "relaxed_in": "r²SCAN", "starting_structure": "a calculated one from the Materials Project"}, "ground_state": {"method": "r²SCAN", "program": "our DFT code", "energy_above_hull_meV_per_atom": 12, "magnetic_order": "none"}, "notes_on_the_results": {"notes": ["Charges from +1 to −1 were calculated, in a supercell of 120 atoms whose images lie 11.5 Å apart. There, at one mean-value k-point, away from Γ, VASP relaxed 13 defect structures with PBEsol, and then, with r²SCAN, the best at each charge that the defect held. A relaxation stops, often at its first step in the second functional, once it is predicted to gain under 4 meV more in the first or 8 meV in the second, and that gain is counted. One that runs out of steps may have up to 50 meV left. The size correction (after Kumagai and Oba) uses a static permittivity of 13.2 to 17.8 by axis. Of three sites it is on the one that is lowest at a charge of +1, by 0.10 and 0.31 eV in PBEsol. Its other charges were started only there, and on another site its levels may differ. Of the four sites that La has, only three were calculated.", "As the Fermi level rises through the gap, the defect's charge goes from +1 to 0, then −1. (+1/0) lies 6.10 eV above the valence-band top and 1.10 eV below the conduction-band bottom. (0/−1) lies 6.62 eV above the valence-band top and 0.59 eV below the conduction-band bottom.", "Counting from the valence-band top, the study from r²SCAN's energies, in HSE06's gap of 5.7 eV, has (+1/0) at 5.11 eV; (0/−1) at 5.45 eV. That puts (+1/0) 0.60 eV and (0/−1) 0.27 eV below HSE06's conduction-band bottom.", "At a charge of +1, it has 6 O at 2.06 to 2.29 Å, where La had 6 O at 2.37 to 2.51 Å. At a charge of 0, with one unpaired electron and 92% of the atoms' spin on one Zr, it has 6 O at 2.11 to 2.53 Å, where La had 6 O at 2.37 to 2.51 Å. At a charge of −1, it has 4 O at 2.04 to 2.37 Å, where La had 6 O at 2.37 to 2.51 Å (of which 2 O are now 2.85 to 2.90 Å away), and lies 0.7 Å off the site.", "Where Zr has a partly filled d or f shell, its levels are less sure, since its structures and spins come from semilocal functionals, and a hybrid too can misplace such a shell. Much of the conduction-band bottom lies on La, whose 4f levels r²SCAN misplaces, so the defect's levels are less sure than usual. Not every starting structure settled in the search for a distortion that traps an electron at a charge of +1, so a lower state at a charge of 0 may have been missed."]}, "run_times": {"this_property": ["Our DFT code, r²SCAN DFPT permittivity and Born charges with their ground state (60 atoms, 12 k-points, further k-points of its own for the field's response): 65 s on 16 vCPUs (AMD EPYC).", "Our DFT code, RPA@r²SCAN dielectric matrix at one q-point with its ground state (60 atoms, 1 k-point, 3,958 empty bands, 100 eV screening cutoff): 6.4 min on 16 vCPUs (AMD EPYC).", "Our DFT code, DD-RSH-CAM single point (60 atoms, 6 k-points): 4.4 min on 32 vCPUs (AMD EPYC).", "Our DFT code, DD-RSH-CAM's screened stand-in single point with band energies (60 atoms, 6 k-points, bands at 1 k-point): 7.7 min on 32 vCPUs (AMD EPYC).", "Our DFT code, r²SCAN single point (60 atoms, 12 k-points): 15 s on 16 vCPUs (AMD EPYC).", "Our DFT code, HSE06 single point with band energies (60 atoms, 6 k-points, bands at 1 k-point): 7.9 min on 32 vCPUs (AMD EPYC).", "Our DFT code, r²SCAN single point with band energies (60 atoms, 24 k-points, bands at 4 k-points): 22 s on 16 vCPUs (AMD EPYC).", "Our DFT code, r²SCAN DFPT Γ-point phonons, permittivity and Born charges with their ground state (60 atoms, 12 k-points, further k-points of its own for the field's response): 6.8 min on 16 vCPUs (AMD EPYC).", "pydefect, finite-size charge corrections, 22 runs: 2 to 8 s each on 4 vCPUs, summing to 62 s.", "Its runs, timed or not, include those on the perfect crystal, and the semilocal search for the defect's structures."]}}